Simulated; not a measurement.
{"material": "amorphous SiO₂/largely crystalline HfO₂ with an oxide layer of 50% Dy and 50% Sm", "family": "dipole layers between amorphous silica and largely crystalline hafnia", "design": {"dopant": "Dy", "codopant": "Sm", "share": 50}, "added_cations_1e14_per_cm2": {"Dy": 3.63, "Sm": 3.63}, "method": "Learned potentials made this structure. NEP89 quenched the two films, and PET-MAD relaxed them, and then, with every mass set to 25 u, melted the middle of the stack at 5000 K, held it at 3200 K for 4.5 ps, cooled it to 1400 K in 9 ps and then to 100 K, and relaxed it. r²SCAN in our DFT code at 500 eV (PAW, Γ point, dipole correction) then relaxed it for up to 12 steps, towards 0.12 eV/Å. Atoms tagged 0 stayed where the potentials put them, and those tagged 2 moved as one body. The undoped stacks' and crystalline oxides' values were calculated beforehand in our DFT code, with the same PAW files. A threshold shift is the vacuum step of a blank, which is the same stack with a layer of HfO₂, less this stack's. The learned potential is poor for open 4f shells, so it melted Y in place of Dy, and only the DFT relaxation tells the two apart. There Dy is trivalent, with its 4f electrons held in the core, so their levels are left out of the gap. The learned potential is poor for open 4f shells, so it melted Y in place of Sm, and only the DFT relaxation tells the two apart. There Sm is trivalent, with its 4f electrons held in the core, so their levels are left out of the gap.", "check_against_measurements": "This method missed its check: for six elements, differences between mean shifts were 0.32 V off, where 0.25 was allowed and predicting no change gives 0.44. That supports a large change's direction, and not its size. The other quantities are unchecked. Measured with Dy alone, in other stacks: about −0.25 V from a 1 nm cap, of which an unknown share reached the interface (Van Elshocht et al., Journal of Vacuum Science and Technology B 27, 209, 2009). No measured shift was compared for Sm.", "limits": "There is no silicon channel, gate metal or fixed charge, and the layer was put at the interface by hand. The potentials have no explicit long-range electrostatics. PET-MAD's energies favour large dipoles more than r²SCAN's do, so it probably exaggerates differences between layers. The slab's free faces can set its gap. The melt's height is fixed by an assumed volume for each oxide, which the added thickness mostly repeats.", "note": "This is one small glass. Its step scatters from glass to glass by 0.6 to 1.2 V, depending on the layer, so only the mean of many is a prediction. A state's shares are as our DFT code divides it among the atoms, and another division would give other shares.", "caution": "Some of these results are doubtful; see the notes after them.", "zero_of_the_shifts": "The blank only adds HfO₂ to HfO₂, which should shift nothing, yet its vacuum step lies 0.26 ± 0.05 V from that of the stack with no layer, for an unknown cause. So the zero of these shifts is unsure by about that much, and those from the blank were mostly more negative than the measured ones.", "threshold_shift_of_all_cells_V": {"mean": -0.524, "standard_error": 0.077, "cells": 128, "mean_from_the_stack_with_no_layer": -0.259}, "r2SCAN": {"vacuum_step_hafnia_less_silica_eV": 0.268, "slab_gap_eV": 3.927, "highest_filled_state_shares": {"O": 0.95, "Si": 0.0, "Hf": 0.05, "Sm": 0.0, "Dy": 0.0}, "lowest_empty_state_shares": {"O": 0.69, "Si": 0.27, "Hf": 0.0, "Sm": 0.01, "Dy": 0.02}, "threshold_shift_V": -1.064, "largest_force_left_eV_per_angstrom": 0.068, "dopants": {"Dy": {"effective_coordination_number": 5.0, "oxygen_bond_angstrom": 2.25, "share_of_its_oxygens_on_Si": 0.35, "share_of_its_oxygens_on_Hf": 0.65}, "Sm": {"effective_coordination_number": 5.53, "oxygen_bond_angstrom": 2.355, "share_of_its_oxygens_on_Si": 0.43, "share_of_its_oxygens_on_Hf": 0.57}}, "Si_O_Si_bridges": 42, "oxygens_on_one_Si": 12, "O_O_bonds": 0}, "structure_from_the_learned_potentials": {"cell_angstrom": [10.5, 10.5, 29.0], "elements": "O Si O O Si O O O Si O O O Si Si O O Si O O Si Si Si O O O O O O O Si Si O O Si O Si Si O Si O O O O O O O Si O O Si O Si O Si O Si O O O Si O O O Si O O Si Si O O O O O O Hf O O Hf O Hf O Hf O O Hf O O O O O O Hf O O Hf Hf O O Hf O Hf O O O O O O Hf Hf Hf O Hf O Hf Hf O Hf O O O O Hf O O O Hf Hf O O Hf O O O Hf O O Hf O O O Hf O O O Sm Dy O Sm Sm Dy O Sm Dy O O O Dy O O O O O O O", "tags": "11101001111001111000000001101101110011010000100011111010011010010000101122212222121121212211212111112211211111222112112211221221122212111222122111111111111111111111", "positions_angstrom": [[9.39, 0.437, 12.511], [8.874, 10.198, 13.921], [5.91, 6.079, 9.121], [5.727, 4.44, 7.292], [1.065, 7.607, 11.656], [9.86, 3.636, 5.892], [4.069, 10.345, 7.631], [7.39, 7.764, 10.287], [10.204, 10.364, 11.249], [6.914, 3.891, 9.695], [5.709, 7.319, 12.3], [3.89, 1.062, 5.289], [5.192, 7.603, 6.077], [6.112, 0.931, 10.845], [0.825, 4.942, 10.114], [3.195, 5.844, 9.261], [1.568, 6.122, 9.269], [2.062, 2.992, 5.641], [9.553, 6.292, 6.05], [6.739, 4.906, 8.45], [4.602, 10.347, 6.086], [10.162, 10.208, 6.518], [0.714, 2.523, 7.829], [4.682, 3.587, 5.204], [3.867, 2.398, 7.547], [5.054, 1.569, 11.891], [2.511, 1.131, 12.639], [0.279, 1.008, 5.721], [8.974, 2.406, 9.094], [8.407, 8.575, 9.338], [3.622, 2.554, 5.928], [7.985, 0.89, 14.662], [3.368, 3.522, 12.047], [5.979, 8.231, 10.996], [6.201, 0.14, 6.253], [4.479, 6.776, 8.92], [2.398, 6.59, 15.674], [0.324, 1.087, 10.341], [4.22, 1.172, 8.573], [3.3, 1.47, 9.956], [7.399, 4.626, 5.316], [4.439, 8.884, 5.379], [8.222, 4.952, 7.764], [5.248, 6.187, 5.282], [5.711, 1.156, 9.275], [1.017, 6.368, 7.758], [5.783, 4.693, 5.7], [9.318, 7.638, 8.386], [6.821, 9.4, 16.784], [0.006, 4.882, 11.576], [0.735, 9.237, 11.935], [3.464, 1.955, 11.581], [8.078, 8.827, 13.78], [8.778, 4.847, 6.217], [6.212, 9.855, 11.188], [7.301, 9.563, 6.756], [8.658, 9.953, 5.977], [10.333, 6.523, 11.905], [1.376, 7.527, 10.062], [10.303, 7.266, 7.142], [7.445, 1.892, 11.207], [10.142, 0.188, 8.072], [4.367, 7.405, 7.447], [8.163, 3.084, 10.301], [7.586, 9.566, 8.359], [0.325, 8.695, 6.488], [10.347, 1.604, 8.84], [0.586, 2.57, 6.213], [0.737, 4.17, 12.775], [6.732, 8.081, 6.354], [9.293, 9.457, 10.319], [4.666, 7.989, 10.013], [8.821, 9.473, 21.781], [5.322, 6.75, 21.98], [1.823, 8.225, 23.366], [5.488, 4.922, 17.955], [3.564, 1.829, 23.79], [0.068, 0.388, 22.26], [5.315, 4.221, 21.784], [0.069, 5.637, 22.267], [0.148, 3.072, 15.521], [5.324, 8.224, 23.371], [5.31, 1.548, 17.884], [8.48, 7.557, 18.749], [7.07, 0.386, 22.267], [9.089, 4.698, 17.562], [7.068, 1.826, 23.795], [7.34, 3.095, 19.608], [0.072, 9.52, 23.733], [1.82, 6.75, 21.978], [8.437, 1.272, 17.568], [3.433, 9.092, 19.4], [1.818, 1.501, 21.974], [7.171, 5.697, 20.185], [8.816, 2.973, 23.371], [6.724, 1.022, 16.396], [3.703, 0.36, 20.164], [3.373, 9.722, 17.586], [8.692, 1.5, 19.564], [3.504, 2.974, 15.811], [1.816, 2.972, 23.367], [7.075, 9.52, 23.743], [10.073, 2.995, 19.738], [10.327, 0.34, 20.126], [3.571, 7.08, 23.79], [1.706, 8.089, 19.29], [5.015, 8.011, 18.572], [5.456, 6.171, 19.331], [9.769, 4.945, 15.733], [5.491, 2.146, 19.802], [0.068, 1.826, 23.791], [3.57, 5.637, 22.265], [8.821, 6.751, 21.979], [4.865, 8.662, 16.482], [1.742, 2.589, 19.666], [8.819, 1.503, 21.978], [3.443, 1.249, 16.8], [2.912, 8.137, 15.313], [3.574, 9.523, 23.742], [0.073, 7.078, 23.794], [0.029, 5.904, 20.039], [1.918, 6.004, 19.02], [5.327, 9.471, 21.785], [5.32, 1.499, 21.981], [4.877, 0.097, 15.683], [8.823, 8.224, 23.368], [7.069, 5.636, 22.268], [3.589, 5.97, 20.105], [8.659, 6.805, 15.77], [3.569, 0.387, 22.264], [7.059, 4.269, 23.745], [1.826, 9.472, 21.78], [1.763, 1.46, 18.016], [5.316, 2.974, 23.37], [6.964, 0.61, 20.174], [10.024, 9.439, 17.591], [8.514, 8.313, 17.009], [8.81, 4.223, 21.787], [7.073, 7.076, 23.796], [1.816, 4.221, 21.784], [8.865, 4.698, 19.484], [0.061, 4.268, 23.741], [3.565, 4.272, 23.742], [2.881, 6.359, 17.228], [1.939, 9.7, 13.949], [4.98, 4.619, 15.891], [3.689, 2.934, 19.887], [7.235, 6.767, 14.054], [10.087, 8.627, 19.741], [3.996, 5.666, 12.655], [2.343, 7.382, 12.587], [1.94, 2.944, 14.166], [7.217, 3.118, 13.659], [5.622, 7.042, 15.591], [6.4, 2.83, 15.586], [5.766, 4.812, 13.668], [0.045, 0.966, 16.547], [0.829, 6.224, 15.601], [2.02, 0.807, 15.382], [3.178, 5.499, 14.684], [10.298, 10.026, 14.741], [1.645, 4.158, 18.558], [9.063, 4.061, 11.249], [8.459, 4.73, 14.214]]}, "structure_after_r2SCAN": {"cell_angstrom": [10.5, 10.5, 29.0], "elements": "O Si O O Si O O O Si O O O Si Si O O Si O O Si Si Si O O O O O O O Si Si O O Si O Si Si O Si O O O O O O O Si O O Si O Si O Si O Si O O O Si O O O Si O O Si Si O O O O O O Hf O O Hf O Hf O Hf O O Hf O O O O O O Hf O O Hf Hf O O Hf O Hf O O O O O O Hf Hf Hf O Hf O Hf Hf O Hf O O O O Hf O O O Hf Hf O O Hf O O O Hf O O Hf O O O Hf O O O Sm Dy O Sm Sm Dy O Sm Dy O O O Dy O O O O O O O", "tags": "11101001111001111000000001101101110011010000100011111010011010010000101122212222121121212211212111112211211111222112112211221221122212111222122111111111111111111111", "positions_angstrom": [[9.541, 0.557, 12.415], [8.975, 10.281, 13.775], [5.911, 6.078, 9.124], [5.727, 4.44, 7.292], [1.079, 7.6, 11.592], [9.86, 3.636, 5.892], [4.069, 10.345, 7.631], [7.401, 7.781, 10.277], [10.292, 10.381, 11.185], [6.908, 3.884, 9.683], [5.667, 7.379, 12.225], [3.89, 1.062, 5.289], [5.192, 7.603, 6.077], [6.128, 0.962, 10.796], [0.815, 4.95, 10.071], [3.204, 5.836, 9.254], [1.579, 6.122, 9.253], [2.062, 2.992, 5.641], [9.553, 6.292, 6.05], [6.739, 4.906, 8.45], [4.602, 10.347, 6.086], [10.162, 10.208, 6.518], [0.714, 2.523, 7.829], [4.682, 3.587, 5.204], [3.867, 2.398, 7.547], [5.068, 1.607, 11.816], [2.552, 1.166, 12.529], [0.279, 1.008, 5.721], [8.97, 2.396, 9.071], [8.426, 8.593, 9.338], [3.622, 2.554, 5.928], [8.03, 0.953, 14.434], [3.4, 3.567, 11.847], [5.976, 8.277, 10.94], [6.201, 0.14, 6.253], [4.479, 6.776, 8.92], [2.614, 6.551, 15.493], [0.418, 1.096, 10.281], [4.22, 1.172, 8.573], [3.294, 1.434, 9.906], [7.399, 4.626, 5.316], [4.439, 8.884, 5.379], [8.222, 4.952, 7.764], [5.248, 6.187, 5.282], [5.728, 1.193, 9.227], [1.017, 6.368, 7.758], [5.783, 4.693, 5.7], [9.318, 7.638, 8.386], [7.015, 9.432, 16.502], [-0.001, 4.923, 11.533], [0.791, 9.233, 11.85], [3.487, 1.986, 11.487], [8.216, 8.911, 13.515], [8.778, 4.847, 6.217], [6.213, 9.889, 11.123], [7.301, 9.563, 6.756], [8.658, 9.953, 5.977], [10.295, 6.568, 11.818], [1.381, 7.543, 9.996], [10.303, 7.266, 7.142], [7.472, 1.891, 11.168], [10.142, 0.188, 8.072], [4.367, 7.405, 7.447], [8.173, 3.089, 10.274], [7.586, 9.566, 8.359], [0.325, 8.695, 6.488], [10.347, 1.604, 8.84], [0.586, 2.57, 6.213], [0.75, 4.256, 12.729], [6.732, 8.081, 6.354], [9.314, 9.496, 10.296], [4.671, 8.031, 9.95], [9.049, 9.477, 21.516], [5.55, 6.754, 21.715], [2.05, 8.229, 23.101], [5.746, 4.927, 17.788], [3.791, 1.833, 23.525], [0.296, 0.392, 21.995], [5.543, 4.225, 21.518], [0.296, 5.641, 22.002], [0.263, 3.074, 15.413], [5.552, 8.228, 23.105], [5.51, 1.542, 17.693], [8.552, 7.578, 18.428], [7.297, 0.39, 22.002], [9.218, 4.728, 17.316], [7.295, 1.83, 23.53], [7.562, 3.093, 19.379], [0.3, 9.524, 23.468], [2.047, 6.754, 21.713], [8.609, 1.234, 17.348], [3.64, 9.089, 19.173], [2.046, 1.505, 21.709], [7.414, 5.714, 19.946], [9.044, 2.977, 23.106], [6.88, 1.049, 16.21], [3.932, 0.363, 19.908], [3.554, 9.71, 17.358], [8.898, 1.48, 19.348], [3.705, 3.007, 15.758], [2.044, 2.976, 23.102], [7.303, 9.524, 23.478], [10.271, 2.994, 19.454], [10.553, 0.359, 19.878], [3.799, 7.084, 23.525], [1.943, 8.056, 19.014], [5.235, 8.058, 18.325], [5.722, 6.237, 19.097], [9.927, 4.97, 15.525], [5.702, 2.179, 19.593], [0.296, 1.83, 23.526], [3.797, 5.641, 22.0], [9.048, 6.755, 21.714], [5.073, 8.68, 16.272], [1.937, 2.611, 19.478], [9.046, 1.507, 21.713], [3.64, 1.255, 16.679], [3.134, 8.082, 15.128], [3.802, 9.527, 23.476], [0.301, 7.082, 23.529], [0.229, 5.922, 19.771], [2.164, 5.998, 18.792], [5.555, 9.475, 21.52], [5.547, 1.503, 21.716], [5.029, 0.125, 15.474], [9.05, 8.228, 23.103], [7.296, 5.64, 22.003], [3.846, 5.995, 19.852], [8.935, 6.869, 15.508], [3.796, 0.391, 21.999], [7.287, 4.273, 23.479], [2.053, 9.476, 21.515], [1.963, 1.449, 17.863], [5.544, 2.978, 23.104], [7.171, 0.606, 19.925], [10.259, 9.417, 17.395], [8.732, 8.385, 16.729], [9.038, 4.227, 21.521], [7.301, 7.08, 23.53], [2.044, 4.225, 21.519], [9.064, 4.672, 19.241], [0.289, 4.272, 23.476], [3.792, 4.276, 23.476], [3.165, 6.289, 17.009], [2.072, 9.699, 13.865], [5.164, 4.642, 15.75], [3.892, 2.936, 19.642], [7.411, 6.772, 13.813], [10.252, 8.522, 19.55], [4.103, 5.652, 12.492], [2.366, 7.301, 12.471], [2.1, 3.014, 14.109], [7.336, 3.118, 13.515], [5.811, 7.027, 15.417], [6.552, 2.883, 15.443], [5.878, 4.778, 13.436], [0.237, 1.003, 16.464], [1.05, 6.191, 15.452], [2.173, 0.865, 15.27], [3.343, 5.441, 14.494], [10.35, 10.092, 14.661], [1.854, 4.159, 18.338], [9.068, 4.083, 11.192], [8.592, 4.72, 14.037]]}, "notes_on_the_results": {"known_limit": "Where our DFT code holds a lanthanide's 4f shell in the core, it uses pslibrary's PAW files with an added f projector. That projector was set by agreement with VASP, so a repeat in VASP isn't wholly independent. "}, "run_times": ["melt and quench of 2 cells with the learned potential PET-MAD, 64 runs (164 atoms): 3,714 to 6,602 s each on 4 vCPUs (AMD EPYC).", "r²SCAN relaxation in our DFT code, 128 runs (164 atoms): 125 to 1,239 s each on 16 vCPUs (AMD EPYC, Intel Xeon).", "HSE06 single point in our DFT code, 4 runs (164 atoms): 522 to 854 s each on 16 vCPUs (AMD EPYC, Intel Xeon)."]}